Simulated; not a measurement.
{"formula": "Cu(BF4)F", "space_group": "P4/n", "property": "band gap and magnetic moments under pressure", "method": {"name": "r²SCAN, from cells of slightly less and more volume with the shape and atoms relaxed, at 0 K", "program": "dft", "known_error": "In our tests of r²SCAN on nine mostly stiff crystals without moments, the gap's dE/d ln V was on average 1.0 eV from the measured one and its dE/dP 7 meV per GPa, though a soft crystal's error per GPa can be many times that, and those tests say nothing of a magnet's slopes."}, "notes": ["The remaining notes are on the crystal's structure and ground state.", "r²SCAN can choose the wrong magnetic order, or give one to a crystal that really has none."], "caution": "Some of these results are doubtful; see the notes after them.", "structure": {"origin_choice": 2, "cell": {"a": 6.355, "c": 3.735}, "sites": [["Cu", "2c", 0.25, 0.25, 0.1991], ["B", "2a", 0.25, 0.75, 0], ["F", "2c", 0.25, 0.25, 0.6996], ["F", "8g", 0.078, 0.69, 0.7883]], "relaxed_in": "r²SCAN", "starting_structure": "a guess, made by putting other elements into another crystal's structure, and relaxing or resizing it with learned potentials"}, "values": {"gap_slope_with_pressure_meV_per_GPa": 19.9, "gap_slope_with_log_volume_eV": -0.93, "least_direct_gap_slope_with_log_volume_eV": -0.45, "log_moment_slope_with_log_volume": 0.05, "hydrostatic_bulk_modulus_GPa": 46.5}, "ground_state": {"method": "r²SCAN", "program": "dft", "energy_above_hull_meV_per_atom": 13, "band_gap_eV": 1.33, "magnetic_order": "antiferromagnetic"}, "notes_on_the_results": {"notes": ["With 2% less and more volume (steps of 0.02 in ln V), and the shape and atoms relaxed, in the same magnetic order, the pressure changes by +0.97 and −0.90 GPa, which is a bulk modulus of 46.5 GPa. Each 1% of volume changes a by 0.42% and c by 0.17%.", "The r²SCAN gap changes by +19 meV when squeezed and by −18 meV when stretched, so dE/d ln V is −0.93 eV and dE/dP is 19.9 meV per GPa.", "The least direct gap changes by +9 meV when squeezed and by −9 meV when stretched, so its dE/d ln V is −0.45 eV and its dE/dP is 9.7 meV per GPa.", "The integral of the spin density's size, which is 0.13 μB per atom, changes by −0.10% when squeezed and by +0.10% when stretched, so d ln m/d ln V is 0.05.", "A slope of under 1 eV in the volume is within the method's error, so even its sign is unsure.", "The remaining notes are on the crystal's structure and ground state.", "The crystal lies 13 meV per atom above another structure of this formula, one from Alexandria in space group C2/c.", "Without a U, the gap in r²SCAN of a compound with moments on an open d shell can be several times too narrow."]}, "run_times": {"this_property": ["r²SCAN relaxation in a fixed cell, 5 runs (28 atoms, 144 k-points, spin-polarised): from 17 s (1 step) to 28 s (4 steps) on 16 vCPUs, summing to 1.8 min.", "r²SCAN single point with band energies, 3 runs (28 atoms, 144 k-points, bands at 16 k-points, spin-polarised): 23 to 33 s each on 16 vCPUs (Intel Xeon), summing to 80 s.", "Together these used 50 vCPU-minutes."]}}